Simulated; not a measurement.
{"formula": "MgCd2ZnO4", "space_group": "Imma", "property": "point defect", "of": {"defect": "Zn on Mg's site"}, "method": {"name": "r²SCAN supercell at one k-point, searched from several starting structures in PBEsol, relaxed in VASP, given its energies by single points in our DFT code, corrected for its size, and set against HSE06's band edges", "program": "VASP 6.6.1 for the supercells' structures, with our DFT code for their energies, our DFT code for the band edges and the permittivity, and pydefect 0.10.1 for the correction", "known_error": "This sort of defect wasn't checked systematically, but donors' levels deeper than 0.1 eV were 0.4 eV from measured ones on average, and anion vacancies' 0.6 eV; formation energies were 0.5 eV off for Schottky and Frenkel pairs, nearly all in halides, and a like calculation of neutral oxygen vacancies was 0.8 eV off. All those tests but the oxygen vacancies' had VASP's energies for the supercells, and not our DFT code's. The cells weren't relaxed again in our DFT code, which would usually change the energies only slightly."}, "notes": ["Charges from +2 to −2 were calculated, in a supercell of 96 atoms whose images lie 11.0 Å apart. There, at one mean-value k-point, away from Γ, VASP relaxed 15 defect structures with PBEsol, and then, with r²SCAN, the best at each charge that the defect held. A relaxation stops, often at its first step in the second functional, once it is predicted to gain under 4 meV more in the first or 8 meV in the second, and that gain is counted. One that runs out of steps may have up to 50 meV left. The size correction (after Kumagai and Oba) uses a static permittivity of 17.7 to 18.5 by axis.", "An electron that might trap itself beside it wasn't sought. Only the nearest neighbours are listed, so longer bonds may be left out.", "The remaining notes are on the crystal's structure and ground state.", "The gap of an oxide of Zn, Cd, In or tetravalent Sn in r²SCAN is often half the real one."], "caution": "Some of these results are doubtful; see the notes after them.", "structure": {"cell": {"a": 6.327, "b": 6.345, "c": 8.975}, "sites": [["Mg", "4c", 0.25, 0.25, 0.25], ["Cd", "4a", 0, 0, 0], ["Cd", "4d", 0.25, 0.25, 0.75], ["Zn", "4b", 0, 0, 0.5], ["O", "8h", 0, 0.0206, 0.2577], ["O", "8i", 0.2314, 0.25, 0.4894]], "relaxed_in": "r²SCAN", "starting_structure": "a calculated one from the Alexandria database"}, "values": {"host_band_gap_eV": 1.92, "stable_charges": null, "transition_levels": null, "formation_energy_with_fermi_level_at_valence_band_top_eV": {"+2": null, "0": 0.12}, "formation_energy_with_fermi_level_in_mid_gap_eV": 0.12, "growth_for_these_energies": {"favours_the_defect": "most", "chemical_potentials_from_elements_at_0_K_eV": {"Zn": -2.17, "Mg": -4.85}, "in_equilibrium_with": ["the phases into which the crystal would decompose, in its place", "solid MgO from the Materials Project", "solid ZnO from the Materials Project"]}}, "ground_state": {"method": "r²SCAN", "program": "our DFT code", "energy_above_hull_meV_per_atom": 77, "magnetic_order": "none"}, "notes_on_the_results": {"notes": ["Aligned by the mean electrostatic potential, HSE06's valence-band top lies 0.81 eV below r²SCAN's, and its conduction-band bottom 0.15 eV above r²SCAN's, whose gap is 0.96 eV with the supercell's settings. Unless it is said below, a deep level stays put while those edges move, so its depth changes by that edge's shift.", "The formation energies and levels are from single points in our DFT code with r²SCAN, at the same k-point, on the structures that VASP relaxed: the perfect cell's and the defect's at charges of +2 and 0. The elements' energies are our DFT code's too, as the chemical potentials are. The structures, the spins and the orbitals that decide which states count are VASP's. So are r²SCAN's own gap and band edges above.", "It isn't known whether the defect can turn positive.", "At a charge of 0, it has 6 O at 2.16 Å, where Mg had 6 O at 2.15 Å.", "These energies put the crystal 77 meV per atom above its competing phases of other formulas, so it is taken as level with them, which narrows the chemical potentials' range or fixes them.", "O₂ is taken as no richer than at 1000 K and 1 bar, and all else is at 0 K. No growth is in equilibrium with so unstable a crystal. Its own atoms' chemical potentials are on average 0.08 eV higher than those that are used, and one element's may be many times that, which would shift the formation energies, but not the levels.", "With two or more holes, this defect may have a lower structure than the search found, since the atoms around it can then bond or move in more ways than were tried. So the values that this is likeliest to change aren't given, and the others are for the structures that were found."]}, "run_times": {"this_property": ["Our DFT code, r²SCAN single point, 4 runs: from 14 s (16 atoms, 4×4×4 k-mesh) to 89 s (96 atoms, 1 k-point) on 4 vCPUs (Intel Xeon), summing to 4.5 min.", "Our DFT code, HSE06 single point with band energies, 2 runs (16 atoms, 75 k-points): 45 s (bands at 3 k-points) and 59 s (bands at 1 k-point) on 16 vCPUs (AMD EPYC).", "Our DFT code, r²SCAN single point with band energies (16 atoms, 5×5×5 k-mesh, bands at 4 k-points): 6 s on 16 vCPUs (AMD EPYC).", "Our DFT code, r²SCAN DFPT Γ-point phonons, permittivity and Born charges with their ground state (16 atoms, 5×5×5 k-mesh, 7×7×7 k-mesh for the density and further k-points of its own for the field's response): 96 s on 16 vCPUs (AMD EPYC).", "pydefect, finite-size charge corrections, 16 runs: 1 to 2 s each on 4 vCPUs, summing to 29 s.", "Its runs, timed or not, include those on the perfect crystal, and any on an element, but not those behind its hull of competing phases."]}}